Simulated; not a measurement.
{"property": "capture of carriers at a defect's level", "host": "Hf₀.₅Zr₀.₅O₂ in hafnia's polar orthorhombic form, with Hf and Zr in alternate (001) planes", "formula": "HfZrO4", "space_group": "Pc", "defect": "Mg on a site of Hf next to Ti on a site of Hf", "symbol": "Mg_Hf–Ti_Hf", "level": "(-1/-2)", "series": ["Capture at the levels of Mg_Hf–Ti_Hf in Hf₀.₅Zr₀.₅O₂ in hafnia's polar orthorhombic form, with Hf and Zr in alternate (001) planes", "Capture at the (-1/-2) level of Mg_Hf in Hf₀.₅Zr₀.₅O₂ in hafnia's polar orthorhombic form, with Hf and Zr in alternate (001) planes, alone and with a neighbouring defect", "Capture at the (-1/-2) level of Ti_Hf in Hf₀.₅Zr₀.₅O₂ in hafnia's polar orthorhombic form, with Hf and Zr in alternate (001) planes, alone and with a neighbouring defect"], "method": "Every value is calculated by DFT, and not measured, in our plane-wave PAW DFT code. Each is under its method's name: the screened hybrid HSE06; DD-r²SCAN, which is r²SCAN with a share of 1/ε∞ = 0.205 of unscreened exact exchange; the middle-range hybrid HISS; or plain r²SCAN, whose gap is too narrow. The cell has 144 sites, on r²SCAN's lattice, with one mean-value k-point and smooth cutoffs centred on 510 eV (HSE06 and HISS) and 540 eV (DD-r²SCAN and r²SCAN). Each charge's start came from a search of many sites, shapes and spins in r²SCAN and HSE06, on an earlier build. HSE06 relaxed those starts. To find two states that a downhill path joins, one charge's structure is then given the other charge and relaxed. Each method relaxed both states at those spins, and followed each along the line through the minima, with closed shells kept unpolarised. Lower electronic states were searched for at both minima's structures, and not at the other points. The points take a looser SCF tolerance than the default, which moved a test's energy by under 0.2 meV. Where the carrier leaves its orbital on the defect, the difference of the two curves is extended as a straight line. Levels have Kumagai and Oba's correction (Phys. Rev. B 89, 195205), and count from that method's own band edges. The ions beyond the cell are added, as a second vibration that a point charge displaces, to the relaxation energies, Huang–Rhys factors, light, barriers and cross-sections. Cross-sections follow Alkauskas, Yan and Van de Walle (Phys. Rev. B 90, 075202), on each method's anharmonic curves. All take HSE06's electron–phonon coupling with the bands within 26 meV of the edge, uncorrected for the cell's charge, and a point charge's Sommerfeld factor at HSE06's harmonic mean mass. That analysis is by our own code. There is no spin–orbit coupling, dispersion term, vibrational entropy or narrowing of the gap by vibrations.", "lab_check": {"result": "This kind missed most of the marks that were set before it was compared with measurements. Only its levels passed. The figures are HSE06's, mostly for Si, Ge and GaN, and no gate oxide or silicon nitride was checked.", "levels": "Passed in HSE06 and DD-r²SCAN, and missed in the other two. 55 of 57 were found, and missed by 0.13 eV on average (10% of the gap), and by up to 0.67. DD-r²SCAN's missed by 0.13, HISS's by 0.18 and r²SCAN's by 0.28. Differences within a host missed by 0.14 eV, which is 90% of their mean size, though those over 0.2 eV had the right sign in 93% of pairs. The only three in oxides (Ga₂O₃ and ZnO) were all about 0.4 eV too shallow (34 to 71% of their depth). HSE06's gaps of GaN and AlN are 8% too narrow, and the other hybrids' 5 to 16% too wide. Oxides' gaps may be further off.", "relaxation_energies": "Missed. 20 were too large by 0.17 eV on average (53% of the measured mean), as an offset and not a factor, and the other hybrids' were larger still. In GaN about 0.07 eV of that comes from how the measured ones are defined. Changes within a host were good to 28%, and those over 0.1 eV had the right sign in 96% of pairs. Ten phonon energies were 37% too low, largely as they leave out the ions beyond the cell.", "light": "Missed. All 16 energies were too low, by 0.45 eV on average (17%; DD-r²SCAN's missed by 12% and HISS's by 11%) and by up to 1.3 in ZnO, though changes over 0.2 eV within a host all had the right sign. Ten widths in GaN were within 11% on average, but their order was unreliable.", "cross_sections": "Missed badly. 30 of 44 got a value. The 16 that release under three times their relaxation energy were off by a median factor of 10, and by up to 10⁵. The other 14 were off by a median factor of about 6,000, and by up to 10¹⁰ or more, nearly all too low, as were all 7 at attractive centres.", "barriers": "Missed. The cross-sections' own had a value for only 11, which missed by 0.02 eV on average, or as much as their size. Of the 16 classical barriers on the curves, 8 were under 0.1 eV, and the rest were 0.12 to 2.3 eV. So a high barrier or a small cross-section here doesn't show that the real capture is slow."}, "known_error": "A random sample, of 69 levels of 25 defects, was repeated in HSE06 in a cell about twice as large, at one k-point. In gaps over 2 eV the levels moved by 0.3% of the gap on average, the relaxation energies by 1.5% of their mean and the barriers by 5% of theirs. In narrower gaps those were 1.3%, 7% and 27%, the last mostly in a few cases. Cross-sections typically moved under twofold, but at worst by over 10⁵ (in Ge). By the later, fuller set of those repeats, about one in nine distances between the minima, and one in seven Huang–Rhys factors, moved by 10% or more. Searching 26 crossings in all coordinates changed their barriers by about 20% of their mean, and lowered 5 by over 0.1 eV. In a small cell, VASP's HSE06 repeated 172 sums of the two relaxation energies to 0.3% of their mean in the wider gaps, and to 0.5% in the narrower. In one more it ended in another electronic state, and was 55% higher. A barrier that rests on an extended curve is rough. Searching 61 defects again, with three times the random moves, found a lower state at 7 of their 183 stable charges (4%).", "definitions": "Q is the mass-weighted distance along the straight line from the higher charge's minimum (x = 0) to the lower's (x = 1). A charge's relaxation energy is its energy at the other's structure above its own minimum. Its phonon energy is from the cell's curvature along Q about that minimum, and its Huang–Rhys factor counts the phonons in its relaxation. A barrier on the curves is the least classical energy at which the two states meet, with the carrier at its band's edge. Tunnelling or a crossing off the line can make a real activation energy far lower, and a repulsive centre's field adds to it. Marcus's is (released − λ)²/4λ, for the mean relaxation energy λ, where the two are within twofold. A capture is inverted if it releases more than the final charge's relaxation energy. Light's energies are vertical ones, between the level and that band's edge. They're given where they lie in the gap and both charges keep the carrier on the defect, and don't show that it glows. A width is at half height, for a Gaussian. It takes one vibration along the line for all those in the cell, and so is narrower than they would give wherever soft and stiff ones both take part. A cross-section is for direct capture by many phonons alone, into one final structure, and is the coefficient over √(3kT/m), with the density-of-states mass. It leaves out capture through excited or hydrogen-like states, other vibrations, Auger capture and light, so a real one can be far larger. The carrier is taken to be in its band, though many oxides trap holes by themselves. A host's atom between the sites, with an empty site beside it, has sometimes just swung aside by about 1 Å, with its bonds whole. A small v is a vacancy.", "notes_with_values_in_HSE06_unless_they_name_another_method": ["In this host HSE06 traps a hole with no defect, about 0.35 eV from its band's edge. So a defect binds one only by as much as its level is deeper than that.", "Some of these results are doubtful; see the notes after them."], "band_gap_eV": {"HSE06": 5.62, "DD-r²SCAN": 6.33, "HISS": 6.49, "r²SCAN": 4.47}, "level_above_valence_band_eV": {"HSE06": 1.08, "DD-r²SCAN": 1.51, "HISS": 1.67, "r²SCAN": 0.38}, "distance_between_the_minima_u½Å": {"HSE06": 2.89, "DD-r²SCAN": 2.95, "HISS": 3.0, "r²SCAN": 2.51}, "longest_move_of_an_atom_Å": {"HSE06": 0.18, "DD-r²SCAN": 0.18, "HISS": 0.18, "r²SCAN": 0.15}, "part_of_each_relaxation_energy_from_ions_beyond_the_cell_eV": 0.29, "states": [{"charge": -1, "net_spin_μB": 1, "structure_in_HSE06": "One Mg lies on a 7-fold site of Hf, with 7 O at 2.08 to 2.53 Å. One Ti lies on a 7-fold site of Hf, with 7 O at 1.78 to 2.58 Å. Those two atoms are 3.72 Å apart.", "relaxation_is_a_rough_one_from_an_extended_curve_in": "HSE06, DD-r²SCAN and r²SCAN", "relaxation_energy_eV": {"HSE06": 1.24, "DD-r²SCAN": 1.38, "HISS": 1.53, "r²SCAN": 0.84}, "phonon_energy_meV": {"HSE06": 32, "DD-r²SCAN": 32, "HISS": 33, "r²SCAN": 29}, "Huang_Rhys_factor": {"HSE06": 34.0, "DD-r²SCAN": 37.0, "HISS": 41.0, "r²SCAN": 23.0}}, {"charge": -2, "net_spin_μB": 0, "structure_in_HSE06": "One Mg lies on a 7-fold site of Hf, with 7 O at 2.05 to 2.54 Å. One Ti lies on a 7-fold site of Hf, with 7 O at 1.77 to 2.58 Å. Those two atoms are 3.69 Å apart.", "relaxation_energy_eV": {"HSE06": 1.43, "DD-r²SCAN": 1.49, "HISS": 1.58, "r²SCAN": 1.18}, "phonon_energy_meV": {"HSE06": 37, "DD-r²SCAN": 37, "HISS": 38, "r²SCAN": 37}, "Huang_Rhys_factor": {"HSE06": 35.0, "DD-r²SCAN": 36.0, "HISS": 38.0, "r²SCAN": 28.0}}], "electron_capture": {"reaction": "Mg_Hf–Ti_Hf(-1) + e⁻ → Mg_Hf–Ti_Hf(-2)", "centre": "repulsive", "energy_released_eV": {"HSE06": 4.54, "DD-r²SCAN": 4.82, "HISS": 4.82, "r²SCAN": 4.08}, "Marcus's_barrier_eV": {"HSE06": 1.93, "DD-r²SCAN": 2.01, "HISS": 1.72, "r²SCAN": 2.35}, "emitted_light_eV": {"HSE06": 3.12, "DD-r²SCAN": 3.33, "HISS": 3.25, "r²SCAN": 2.91}, "its_width_at_0_K_eV": {"HSE06": 0.57, "DD-r²SCAN": 0.58, "HISS": 0.59, "r²SCAN": 0.56}, "absorbed_light_that_frees_the_carrier_eV": {"HISS": 6.35}, "doubts_on_the_cross_section": "In HSE06 the capture releases over three times its relaxation energy, where one vibration gives far too little, and other routes usually take over.", "direct_multiphonon_cross_section_at_300_K_cm²": {"HSE06": "under 1e-24", "DD-r²SCAN": "under 1e-24", "HISS": "under 1e-24", "r²SCAN": "under 1e-24"}, "in_HSE06": {"coupling_eV_per_u½Å": 0.017, "coupling_taken_at": "Mg_Hf–Ti_Hf(-1)", "Sommerfeld_factor_at_300_K": 0.015}}, "hole_capture": {"reaction": "Mg_Hf–Ti_Hf(-2) + h⁺ → Mg_Hf–Ti_Hf(-1)", "centre": "attractive", "energy_released_eV": {"HSE06": 1.08, "DD-r²SCAN": 1.51, "HISS": 1.67, "r²SCAN": 0.38}, "barrier_rests_on_an_extended_curve_in": "HSE06, DD-r²SCAN, HISS and r²SCAN", "barrier_on_the_curves_eV": {"HSE06": 0.01, "DD-r²SCAN": 0.0, "HISS": 0.0, "r²SCAN": 0.07}, "Marcus's_barrier_eV": {"HSE06": 0.01, "DD-r²SCAN": 0.0, "HISS": 0.0, "r²SCAN": 0.1}, "emitted_light_eV": {"HISS": 0.14}, "absorbed_light_that_frees_the_carrier_eV": {"HSE06": 2.5, "DD-r²SCAN": 3.0, "HISS": 3.25, "r²SCAN": 1.56}, "doubts_on_the_cross_section": "A value over 1.7e-14 cm² passes what s-wave scattering allows at 300 K, so it only shows that the capture is very fast.", "direct_multiphonon_cross_section_at_300_K_cm²": {"HSE06": 4.2e-13, "DD-r²SCAN": 4.9e-13, "HISS": 5e-13, "r²SCAN": 3.9e-14}, "its_range_among_the_hybrids_in_decades": 0.1, "in_HSE06": {"coupling_eV_per_u½Å": 0.034, "coupling_taken_at": "Mg_Hf–Ti_Hf(-1)", "Sommerfeld_factor_at_300_K": 18.0, "coefficient_at_300_K_cm³_per_s": 3.1e-06, "cross_section_cm²": {"150 K": 9.4e-13, "450 K": 2.5e-13}, "its_activation_energy_near_300_K_eV": -0.03}}, "agreement_between_methods": {"the_level_lies": {"in the gap's lower half": "HSE06, DD-r²SCAN, HISS and r²SCAN"}, "the_lower_barrier_on_the_curves_is": {"the hole's": "HSE06, DD-r²SCAN, HISS and r²SCAN"}, "the_electron's_capture_is": {"inverted": "HSE06, DD-r²SCAN, HISS and r²SCAN"}, "the_hole's_capture_is": {"not inverted": "HSE06 and r²SCAN", "inverted": "DD-r²SCAN and HISS"}, "range_of_λ_among_the_hybrids_as_percent_of_its_mean": 15}, "atoms_in_HSE06": {"orbital_that_takes_the_carrier": "By Löwdin's projections at x = 0.5 and one k-point, which can make like atoms differ, it has 70% on O7 (mostly p) and 7% on O13 (mostly p), and 4% on the half of the atoms that is furthest from the defect.", "bonds_and_near_distances_that_change_most_Å_from_-1_to_-2": ["Zr1–O7 2.288 → 2.054", "O7–Hf1 2.286 → 2.084", "O14–Zr1 2.223 → 2.402", "O9–Mg1 2.134 → 2.268", "Hf1–O15 2.063 → 2.155", "Zr1–O16 2.097 → 2.180"], "columns": "atom | place at x = 0, in Å from the defect's middle | move to x = 1, in Å | moments at x = 0 and 1, in μB | Bader charges likewise", "nearest_atoms": ["Mg1 | -1.31 -1.32 0.06 | -0.07 0.14 -0.05 | 0.01 0.00 | 1.77 1.77", "Ti1 | 1.31 1.32 -0.06 | 0.00 0.01 -0.01 | 0.00 0.00 | 2.41 2.40", "O1 | 0.42 -0.01 -0.83 | 0.02 0.02 -0.03 | 0.02 0.00 | -1.24 -1.25", "O2 | 1.77 0.44 1.61 | 0.00 0.00 -0.01 | 0.00 0.00 | -1.32 -1.32", "O3 | 2.99 0.44 -0.79 | 0.01 0.01 0.00 | 0.00 0.00 | -1.34 -1.34", "O4 | 2.19 2.71 -1.32 | 0.01 0.01 0.00 | 0.00 0.00 | -1.36 -1.37", "O5 | -0.06 2.39 1.06 | 0.00 0.01 0.00 | 0.00 0.00 | -1.37 -1.37", "O6 | -2.80 -2.27 1.15 | -0.01 0.02 -0.01 | 0.00 0.00 | -1.41 -1.41", "O7 | -2.27 0.32 -0.84 | -0.05 0.10 -0.02 | 0.81 0.00 | -0.87 -1.42", "O8 | -0.85 -0.26 1.82 | 0.00 0.01 0.00 | 0.01 0.00 | -1.38 -1.38", "O9 | -0.11 -2.65 1.21 | -0.01 0.01 -0.01 | 0.00 0.00 | -1.41 -1.39", "O10 | -0.30 -2.57 -1.36 | -0.01 0.02 -0.01 | 0.00 0.00 | -1.43 -1.43", "O11 | 2.53 2.80 1.18 | 0.00 0.00 0.00 | 0.00 0.00 | -1.37 -1.37", "O12 | -3.07 -2.34 -1.45 | -0.03 -0.03 -0.01 | 0.02 0.00 | -1.36 -1.37", "O13 | -4.85 -0.23 -0.84 | -0.10 -0.01 0.00 | 0.06 0.00 | -1.36 -1.38", "Hf1 | -4.08 1.47 -0.07 | 0.09 -0.07 -0.04 | 0.00 0.00 | 2.77 2.76", "Zr1 | -1.70 1.48 -2.73 | -0.04 -0.08 0.15 | 0.00 0.00 | 2.72 2.73", "O14 | -0.12 2.44 -3.96 | 0.03 0.02 0.00 | 0.00 0.00 | -1.39 -1.39", "O15 | -5.40 2.46 1.17 | 0.01 -0.01 -0.02 | 0.00 0.00 | -1.38 -1.39", "O16 | -2.76 2.82 -3.94 | 0.00 -0.03 0.03 | 0.00 0.00 | -1.39 -1.40"]}, "curves_in_HSE06": {"columns": "x | Q in u½Å | the cell's energy in eV above its own minimum, of Mg_Hf–Ti_Hf(-1) | of Mg_Hf–Ti_Hf(-2). Brackets mark a point that the curve leaves out, as one charge's electrons are changing their state there or before it, and a dash one that wasn't obtained.", "points": ["-1.60 | -4.63 | 2.608 | 6.658", "-1.18 | -3.41 | 1.403 | 4.803", "-0.77 | -2.23 | 0.600 | 3.287", "-0.38 | -1.08 | 0.141 | 2.058", "0.00 | 0.00 | 0.000 | 1.139", "0.25 | 0.72 | 0.063 | 0.663", "0.50 | 1.44 | 0.249 | 0.306", "0.75 | 2.17 | 0.543 | 0.080", "1.00 | 2.89 | (0.864) | 0.000", "1.33 | 3.85 | (1.059) | 0.159", "1.64 | 4.74 | – | 0.624", "1.94 | 5.60 | – | 1.426", "2.24 | 6.45 | – | 2.631"]}, "host_crystal": {"primitive_cell_Å": ["0.0000 5.0511 0.0000", "-0.0077 0.0000 5.0781", "5.2654 0.0000 -0.0080"], "supercell_matrix": [[-2, 1, -1], [1, -2, -1], [-1, -2, 1]], "nearest_image_Å": 12.5, "means_over_directions_in_r²SCAN": {"optical_permittivity": 4.88, "static_permittivity": 23.6, "mean_longitudinal_optical_phonon_meV": 83}, "masses_of_one_band_and_valley_in_HSE06": {"electron": {"density_of_states": 1.8, "harmonic_mean": 1.8}, "hole": {"density_of_states": 2.5, "harmonic_mean": 1.7}}}, "notes_on_the_results": {"notes_with_values_in_HSE06_unless_they_name_another_method": ["Mg_Hf–Ti_Hf(-1) is never the lowest charge (a negative U), by at least 0.34 eV: 0 and -2 are equal at 1.42 eV from the valence band's edge."]}, "run_times": ["HSE06 relaxation and search for lower electronic states in our DFT code, 3 runs (144 atoms): 30 to 44 s each on one H100.", "HSE06 in our DFT code: both charges' relaxations, the points of both curves, and the searches for lower electronic states (144 atoms): 213 s on one H100.", "HSE06 relaxation of the perfect supercell, and band edges in the primitive cell, in our DFT code (144 atoms): 24 s on one H200.", "HSE06 electron–phonon couplings with the band edges in our DFT code (144 atoms): 162 s on one H100.", "DD-r²SCAN in our DFT code: both charges' relaxations, the points of both curves, and the searches for lower electronic states (144 atoms): 278 s on one H100.", "DD-r²SCAN relaxation of the perfect supercell, and band edges in the primitive cell, in our DFT code (144 atoms): 24 s on one H200.", "HISS in our DFT code: both charges' relaxations, the points of both curves, and the searches for lower electronic states (144 atoms): 293 s on one H100.", "HISS relaxation of the perfect supercell, and band edges in the primitive cell, in our DFT code (144 atoms): 34 s on one H200.", "r²SCAN in our DFT code: both charges' relaxations, the points of both curves, and the searches for lower electronic states (144 atoms): 1,056 s on 32 vCPUs (AMD EPYC 9755).", "r²SCAN relaxation of the perfect supercell, and band edges in the primitive cell, in our DFT code (144 atoms): 17 s on 32 vCPUs (AMD EPYC)."]}